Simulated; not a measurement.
{"formula": "KO4H4F", "space_group": "Pbca", "property": "a calculation that gave no result", "of": {"calculation": "Bader's analysis"}, "method": {"name": "Bader's analysis, for the crystal as relaxed in r²SCAN", "program": "dft"}, "notes": ["The remaining notes are on the crystal's structure and ground state.", "The gap in r²SCAN is typically 20 to 30% too narrow, by our tests."], "structure": {"cell": {"a": 5.972, "b": 12.101, "c": 11.103}, "sites": [["K", "8c", 0.1924, 0.13, 0.0545], ["O", "8c", 0.114, 0.66, 0.6386], ["O", "8c", 0.1267, 0.1163, 0.3297], ["O", "8c", 0.2097, 0.0779, 0.6451], ["O", "8c", 0.2316, 0.5249, 0.367], ["H", "8c", 0.0749, 0.1257, 0.6352], ["H", "8c", 0.1058, 0.685, 0.7242], ["H", "8c", 0.2087, 0.0133, 0.7897], ["H", "8c", 0.2301, 0.1797, 0.3423], ["F", "8c", 0.1031, 0.7199, 0.8605]], "relaxed_in": "r²SCAN", "starting_structure": "a calculated one from the Materials Project"}, "ground_state": {"method": "r²SCAN", "program": "dft", "energy_above_hull_meV_per_atom": 192, "magnetic_order": "none"}, "notes_on_the_results": {"notes": ["The DFT code has no result, since this run didn't finish.", "The remaining notes are on the crystal's structure and ground state.", "Another structure of this formula, one from the Materials Project in space group Pbca too but with its atoms arranged differently, lies 161 meV per atom below the crystal."]}, "run_times": {"this_calculation": ["r²SCAN single point with Bader charges, stopped by an error, 3 runs (80 atoms, 60 k-points): 14 to 19 min each on 16 vCPUs, summing to 47 min."]}}